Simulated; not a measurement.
{"step": "Ge• + H₂O → Ge–OH + H", "site": "a dangling bond on Ge, backed by three Ge", "place": "0.7 Å into the Ge from interface 1, the upper (001) face of Ge under Al₂O₃", "stack": "Al₂O₃ on Ge(001)", "series": ["a molecule that passivates one dangling bond and frees an H atom (at H104, a dangling bond on Ge, backed by three Ge) in a stack of Al₂O₃ on Ge(001), by the molecule", "the step X• + H₂O → X–OH + H (X is the site's own atom), at the dangling bonds in a stack of Al₂O₃ on Ge(001)"], "model": "The clean cell has 242 atoms and is 11.4 × 11.4 Å in the plane. It repeats 17 Å of Ge and 13 Å of amorphous Al₂O₃, with no vacuum. The cell is a periodic stack of 17 Å of Ge(001), at its own r²SCAN lattice in the plane, and 13 Å of amorphous Al₂O₃, of about 3.1 g/cm³. The channel's two faces have 25 Ge–O and 4 Ge–H bonds, and 2 Ge–Ge between their own atoms. The film has just enough oxygen to close every shell. The learned potentials NEP89 and PET-MAD melted the film and cooled it over about 140 ps, with restraints that kept the faces' chosen bonds, the layers and a small dipole, and kept it from crystallising. It was chosen from several such quenches for a clean gap and a weak field in the channel, in r²SCAN. r²SCAN made and undid 12 defects in it, to let it settle, and relaxed its atoms and its period. A real interface has many local structures, and this is only one model. ", "method": "Plane-wave PAW DFT in our DFT code, with waves that fade out about a cutoff of 510 eV and end at 561, the one k-point (¼, ¼, ¼) and 0.01 eV of Gaussian smearing. A model of springs sketched routes for this step, with its possible partners and the sides from which they meet. A learned potential followed those, and proposed 2 routes. The meta-GGA r²SCAN took a single point at each one's top, and relaxed the ends of each, with all atoms free in a fixed lattice. It ran a climbing-image nudged elastic band of five inner images on 1 of them. The screened hybrid HSE06 then relaxed that route's ends and band again. The values in the double range-separated hybrid HISS and the long-range corrected hybrid LC-ωPBE are single points on HSE06's structures. The values in r²SCAN+rVV10 and the GGA RPBE are single points on r²SCAN's structures. The periodic images of each stage's fitted dipole are removed by this study's own model of layered dielectrics. Every functional's start, top and end were solved with a search for lower electronic states. This is one step at one site of one model, and another mechanism can be lower. The energies have no vibrations, tunnelling or temperature.", "known_errors": "Against 10 measured activation energies of H₂'s reaction with dangling bonds and of the H's loss, with zero-point terms, HSE06 was 0.35 eV off on average (16% of their size). That missed our marks, but beat predicting no change between like cases. The others' mean misses were: HISS 0.36 eV (17%), r²SCAN 0.39 eV (18%). At the Si and Ge of a channel, its barriers counted from H₂ in the gas were on average 0.33 eV too low (21%), and its energies to free an H atom 0.48 eV too high (18%). Some of the measured barriers count from H₂ dissolved in the oxide, which could move that first error by 0.1 eV (6%) either way. Those are all in Si, SiGe, SiC or SiO₂, and no other material's, passivant's or step's energy was checked. In 162 cases drawn at random, a wider search from another seed found a top over 0.1 eV lower in r²SCAN for 11, by up to 1.05 eV (65% of its barrier). In 124 cases, VASP's r²SCAN barrier on the same structures differed by 0.01 eV on average (0.9%). A site alone was relaxed once from the clean stack's structure, with no search for lower forms. ", "notes": ["In HSE06 and r²SCAN the H that is given off ends bonded to O189, and not as a free atom.", "In HSE06 and r²SCAN the start lies under 0.03 eV below the top, and so is hardly a minimum.", "In r²SCAN, r²SCAN+rVV10 and RPBE the end has an electron in the stack's own bands, or on atoms further from the site. Its energy then may depend on this thin cell, so no barrier or reaction energy uses it."], "conventions": "The reaction energy is the end's less the start's. Each is this route's own local minimum, with the reactants or the products side by side, and their lowest form can lie well under it. Atoms keep their numbers in the clean stack, but for added ones and the site's own H, which follow those, and z runs across the layers. Each near atom is given in one periodic image, so a bond may cross the cell's edge. An IAO charge is an atom's charge in our DFT code's intrinsic atomic orbitals.", "bonds_in_HSE06": {"broken": ["O243–H245"], "formed": ["Ge93–O243", "O189–H245"]}, "barrier_eV": {"HSE06": 0.01, "HISS": 0.02, "LC-ωPBE": 0.01, "r²SCAN": 0.01, "r²SCAN+rVV10": 0.01, "RPBE": 0.01}, "reverse_barrier_eV": {"HSE06": 0.8, "HISS": 0.8, "LC-ωPBE": 0.51}, "reaction_energy_eV": {"HSE06": -0.78, "HISS": -0.78, "LC-ωPBE": -0.49}, "agreement_of_the_functionals": {"spread_of_the_barrier": "0.01 eV, where HSE06's barrier is 0.01 eV", "all_give_the_reaction_energy_one_sign": true}, "paths": {"HSE06": {"distance_along_it_angstrom": [0.0, 0.23, 0.61, 1.07, 1.44, 1.86, 2.25], "uncorrected_energy_eV": [0.0, 0.01, -0.13, -0.33, -0.61, -0.74, -0.76], "lengths_angstrom": {"Ge93–O243": [3.05, 3.0, 2.91, 2.51, 2.11, 1.96, 1.93], "O189–H245": [1.45, 1.27, 1.03, 0.99, 0.97, 0.97, 0.97], "O243–H245": [1.05, 1.16, 1.5, 1.66, 1.77, 1.86, 1.81]}}, "r²SCAN": {"distance_along_it_angstrom": [0.0, 0.22, 0.61, 1.07, 1.53, 1.99, 2.23], "uncorrected_energy_eV": [0.0, 0.01, -0.14, -0.35, -0.67, -0.75, -0.75], "lengths_angstrom": {"Ge93–O243": [3.04, 3.0, 2.9, 2.48, 2.04, 1.96, 1.95], "O189–H245": [1.46, 1.29, 1.03, 0.99, 0.97, 0.97, 0.97], "O243–H245": [1.06, 1.16, 1.52, 1.67, 1.85, 1.89, 1.84]}}}, "hydrogen's_vibrations_in_r²SCAN": {"moving_atoms_with_all_others_held": ["H245"], "harmonic_modes_per_cm": {"start": [1083, 1465, 1999], "top": [474, 1224, 1604], "end": [642, 1052, 3486]}, "note": "The top's unstable mode needs atoms that are held here, so it isn't among these, and the top's zero-point term keeps a mode too many.", "zero_point_energy_to_add_eV": {"barrier": {"H": -0.077, "D": -0.055}, "reverse_barrier": {"H": -0.117, "D": -0.082}, "reaction_energy": {"H": 0.039, "D": 0.028}}}, "rates": {"about": "Estimates as (kT/h) exp(−barrier/kT), with any zero-point term above, and with no entropy or tunnelling. They are for atoms that already lie as at that end, so the supply of a reactant isn't in them. A barrier under 0.15 eV has none, nor has a path with no top between its ends, or an end that is held or that lies over a dip. The isotope ratio is from the harmonic partition functions of the modes above. An error of 0.1 eV is a factor of 18 at 125 °C, and of 6 at 400 °C.", "reverse at 125 °C": {"log10_per_second": {"HSE06": 4.3, "HISS": 4.3, "LC-ωPBE": 7.9}, "spread_in_decades": 3.6, "rate_over_that_with_D_for_every_moving_H": 2.6}, "reverse at 400 °C": {"log10_per_second": {"HSE06": 8.0, "HISS": 8.0, "LC-ωPBE": 10.2}, "spread_in_decades": 2.2, "rate_over_that_with_D_for_every_moving_H": 1.7}}, "electrons_in_HSE06": {"gap of Ge, eV": 0.67, "start": {"iao_charges": {"O243": -0.69, "H244": 0.37, "H245": 0.38, "Ge93": 0.09}, "hirshfeld_spins": {"Ge93": 0.44, "Ge87": 0.07}, "localised orbitals over the valence edge of Ge": [{"eV": -0.39, "spin": "up", "filling": 1.0, "largest_shares": {"Ge93": 0.29, "Ge87": 0.06, "Ge94": 0.05, "Ge78": 0.04}}, {"eV": 0.62, "spin": "down", "filling": 0.0, "largest_shares": {"Ge93": 0.19, "Ge94": 0.06, "Ge87": 0.05, "Ge85": 0.04}}]}, "top": {"iao_charges": {"O243": -0.73, "H244": 0.36, "H245": 0.38, "Ge93": 0.1}, "hirshfeld_spins": {"Ge93": 0.43, "Ge87": 0.07}, "localised orbitals over the valence edge of Ge": [{"eV": -0.37, "spin": "up", "filling": 1.0, "largest_shares": {"Ge93": 0.29, "Ge87": 0.06, "Ge94": 0.05}}, {"eV": 0.63, "spin": "down", "filling": 0.0, "largest_shares": {"Ge93": 0.19, "Ge94": 0.06, "Ge87": 0.05, "Ge85": 0.04}}]}, "end": {"iao_charges": {"O243": -0.71, "H244": 0.39, "H245": 0.4, "Ge93": 0.36}, "hirshfeld_spins": {"Ge93": 0.13, "Ge94": 0.09, "Ge85": 0.07, "Ge86": 0.05}, "localised orbitals over the valence edge of Ge": [{"eV": 0.44, "spin": "up", "filling": 1.0, "largest_shares": {"Ge93": 0.1, "Ge94": 0.09, "Ge85": 0.06, "Ge86": 0.06}}]}}, "ends_in_HSE06": {"start": [{"atom": "O243", "bonds_angstrom": {"H244": 0.96, "H245": 1.052, "Al169": 1.982}, "bond_angles_degrees": [104.8, 108.7, 117.0]}, {"atom": "H244", "bonds_angstrom": {"O243": 0.96}}, {"atom": "H245", "bonds_angstrom": {"O243": 1.052}}, {"atom": "Ge93", "bonds_angstrom": {"Ge87": 2.421, "Ge82": 2.462, "Ge94": 2.502}, "bond_angles_degrees": [100.5, 104.3, 121.9]}], "end": [{"atom": "O243", "bonds_angstrom": {"H244": 0.962, "Ge93": 1.932, "Al169": 2.095}, "bond_angles_degrees": [103.4, 109.4, 131.2]}, {"atom": "H244", "bonds_angstrom": {"O243": 0.962}}, {"atom": "H245", "bonds_angstrom": {"O189": 0.969}}, {"atom": "Ge93", "bonds_angstrom": {"O243": 1.932, "Ge87": 2.436, "Ge82": 2.44, "Ge94": 2.625}, "bond_angles_degrees": [93.7, 97.3, 105.2, 110.1, 116.7, 126.7]}]}, "near_atoms_in_HSE06_angstrom": {"start": {"H245": [-0.15, -0.07, -0.09], "O243": [-0.77, -0.78, -0.55], "O189": [0.84, 0.56, 0.76], "H244": [-0.66, -0.72, -1.5], "Al147": [1.06, -0.67, 1.96], "O208": [-0.54, -1.49, 1.78], "Al169": [-0.29, -2.51, 0.3], "Ge93": [1.58, 0.01, -2.31], "Al153": [2.01, 1.86, 0.65], "O234": [1.47, -2.57, -0.06], "O131": [1.35, 2.64, -0.91], "O101": [-1.43, 3.05, -0.64], "O194": [2.75, -1.22, 1.82], "O103": [-1.31, -3.35, -0.81], "Ge82": [-0.33, 0.98, -3.53], "Ge90": [-1.91, 2.3, -2.18], "Al209": [0.23, 3.75, 0.11], "O97": [-3.27, 1.45, -1.21], "O207": [1.5, 3.34, 1.47], "Ge94": [2.96, 2.06, -1.91], "O105": [3.69, 1.86, -0.23], "Ge87": [2.35, -1.79, -3.74], "Ge92": [-2.29, -3.62, -2.17], "Ge83": [-3.36, -1.7, -3.32], "Ge74": [-1.86, -0.43, -4.87], "Ge78": [3.95, -0.32, -4.88]}, "top, those over 0.1 Å from the start": {"H245": [0.0, 0.0, 0.0]}, "end, those over 0.1 Å from the start": {"H245": [0.23, 0.5, 0.3], "O243": [-0.1, -0.77, -0.96], "O189": [0.85, 0.7, 1.0], "H244": [-0.96, -0.74, -1.38], "O208": [-0.53, -1.42, 1.64], "Al169": [-0.18, -2.49, 0.22], "Ge93": [1.24, -0.15, -2.22], "Al153": [2.1, 1.99, 0.72], "O234": [1.57, -2.61, -0.07], "O131": [1.29, 2.56, -0.82], "O103": [-1.51, -2.94, -0.78], "Ge82": [-0.39, 1.02, -3.61], "O207": [1.57, 3.47, 1.47], "Ge94": [2.89, 1.87, -1.88], "Ge87": [2.24, -1.83, -3.67], "Ge78": [3.85, -0.35, -4.83]}}, "run_times": ["r²SCAN relaxation in our DFT code (242 atoms): 102 s on 16 vCPUs (AMD EPYC).", "r²SCAN single point with a search for lower states in our DFT code, 2 runs (241 to 242 atoms): 150 to 278 s each on 16 vCPUs (AMD EPYC).", "sketches of the reaction's routes from a model of springs: 4 s on 2 vCPUs (AMD EPYC).", "searches for saddles and their ends with a learned potential, and not DFT (244 atoms): 107 s on one shared H100.", "r²SCAN single point in our DFT code, 2 runs (244 atoms): 232 to 243 s each on 16 vCPUs (Intel Xeon).", "r²SCAN relaxation of a reaction's end in our DFT code, 6 runs (241 to 244 atoms): 407 to 912 s each on 16 vCPUs (AMD EPYC, Intel Xeon).", "r²SCAN elastic band in our DFT code (244 atoms): 3,883 s on 32 vCPUs (AMD EPYC 9755).", "r²SCAN single point with a search for lower states in our DFT code, 3 runs (244 atoms): 16 to 21 s each on one H100.", "HSE06 relaxation in our DFT code (242 atoms): 231 s on 32 vCPUs (AMD EPYC).", "HSE06 single point with a search for lower states in our DFT code, 4 runs (242 to 244 atoms): 49 to 54 s each on one H100.", "HSE06 relaxation of a reaction's end in our DFT code, 3 runs (241 to 244 atoms): 30 to 47 s each on one H100.", "HSE06 elastic band in our DFT code (244 atoms): 221 s on one H100.", "HSE06 single point with a search for lower states in our DFT code (241 atoms): 978 s on 32 vCPUs (AMD EPYC).", "HISS single point with a search for lower states in our DFT code, 3 runs (244 atoms): 60 to 97 s each on one H100.", "HISS single point with a search for lower states in our DFT code (242 atoms): 83 s on one H200.", "HISS single point with a search for lower states in our DFT code (241 atoms): 1,635 s on 32 vCPUs (Intel Xeon).", "RPBE single point with a search for lower states in our DFT code, 3 runs (244 atoms): 14 to 17 s each on one H100.", "RPBE single point with a search for lower states in our DFT code, 2 runs (241 to 242 atoms): 232 to 385 s each on 16 vCPUs (Intel Xeon).", "r²SCAN+rVV10 single point with a search for lower states in our DFT code, 3 runs (244 atoms): 16 to 21 s each on one H100.", "r²SCAN+rVV10 single point with a search for lower states in our DFT code, 2 runs (241 to 242 atoms): 265 to 291 s each on 16 vCPUs (AMD EPYC, Intel Xeon).", "LC-ωPBE single point with a search for lower states in our DFT code, 3 runs (244 atoms): 115 to 134 s each on one H100.", "LC-ωPBE single point with a search for lower states in our DFT code, 2 runs (241 to 242 atoms): 6,513 to 7,113 s each on 32 vCPUs (AMD EPYC, Intel Xeon).", "r²SCAN displacements of hydrogen in our DFT code, 3 runs (244 atoms): 546 to 719 s each on 16 vCPUs (AMD EPYC, Intel Xeon)."]}